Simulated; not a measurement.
{"formula": "ScTaRu", "space_group": "I4/mmm", "property": "plasma frequency and Fermi velocity", "method": {"name": "r²SCAN", "program": "The DFT code and BoltzTraP2 26.3.1", "known_error": "In our tests on 28 metals, its plasma frequencies missed the measured ones by 13% in the median and were mostly too high, most of all in the magnets Fe and FeSn, at 1.7 and 2.6 times the measured."}, "notes": ["BoltzTraP2 interpolated the bands from 1235 irreducible k-points. The sums over the Fermi surface are at 300 K, without spin–orbit coupling. The plasma frequency is Drude's, unscreened. All electrons are taken to have one mean free path λ, which isn't calculated. Correlations that make electrons heavier are left out."], "structure": {"cell": {"a": 3.121, "c": 23.688}, "sites": [["Sc", "4e", 0, 0, 0.0741], ["Ta", "4e", 0, 0, 0.2107], ["Ru", "4e", 0, 0, 0.3541]], "relaxed_in": "r²SCAN", "starting_structure": "a calculated one from the Alexandria database"}, "values": {"plasma_frequency_eV": 2.84, "rms_fermi_velocity_1e5_m_per_s": 2.82, "resistivity_times_mean_free_path_1e-16_ohm_m2": 21.0, "lowest_plasma_frequency_eV": 1.59, "highest_plasma_frequency_eV": 3.29, "resistivity_times_mean_free_path_along_best_axis_1e-16_ohm_m2": 16.3, "resistivity_times_mean_free_path_along_worst_axis_1e-16_ohm_m2": 50.0}, "ground_state": {"method": "r²SCAN", "program": "dft", "energy_above_hull_meV_per_atom": 78, "magnetic_order": "none"}, "notes_on_the_results": {"notes": ["The plasma frequency is 3.29 eV in the ab plane and 1.59 along c, with a root mean square of 2.84. On their own k-mesh, these sums have 0.74 states per eV and atom at the Fermi level.", "The resistivity times λ is 16.3 × 10⁻¹⁶ Ω m² in the ab plane and 50.0 along c, with a harmonic mean of 21.0."]}, "run_times": {"this_property": ["r²SCAN single point with band energies, 2 runs (6 atoms, 400 k-points): 14 s (bands at 72 k-points) and 33 s (bands at 198 k-points) on 4 vCPUs (Intel Xeon).", "r²SCAN single point with band energies, 5 runs (6 atoms, 400 k-points): from 7 s (bands at 456 k-points) to 22 s (bands at 320 k-points) on 16 vCPUs (Intel Xeon), summing to 74 s.", "BoltzTraP2, band interpolation and Boltzmann transport, 4 runs (6 atoms, 4 bands): from 3 s (72 irreducible k-points) to 13 s (1,235 irreducible k-points) on 4 vCPUs (AMD EPYC), summing to 23 s.", "Together these used 24 vCPU-minutes."]}}